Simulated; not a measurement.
{"formula": "LiCaYS3", "space_group": "C2/m", "property": "effective masses", "method": {"name": "r²SCAN without spin–orbit coupling or phonons, as the bare bands' conductivity masses, averaged over each edge's carriers at 300 K", "program": "The DFT code and BoltzTraP2 26.3.1", "known_error": "In our tests against HSE06 with spin–orbit coupling, r²SCAN's mean masses were 8% off for the electrons of 12 semiconductors and 13% off for the holes of nine, which were mostly too light."}, "notes": ["A carrier's mass is the harmonic mean over directions.", "The distance to the next band is the least at one k-point, among the states within 0.1 eV of the edge.", "Coordinates of k are in the reciprocal axes of the conventional cell.", "The remaining notes are on the crystal's structure and ground state.", "The gap in r²SCAN is typically 20 to 30% too narrow, by our tests."], "values": {"electron_mass_mₑ": 0.44, "electron_masses_by_direction_mₑ": {"along b": 0.3, "along c": 0.38, "normal to the bc plane": 1.1}, "electron_density_of_states_mass_mₑ": 0.49, "effective_density_of_conduction_states_at_300_K_per_cm3": 8.5e+18, "conduction_bottom_at": "zone-boundary point k = (1, 0, 0)", "distance_to_the_next_conduction_band_eV": 0.86, "hole_mass_mₑ": 1.1, "hole_masses_by_direction_mₑ": {"at 13° from [101]": 0.48, "at 26° from [10−1]": 2.2, "along b": 4.7}, "hole_density_of_states_mass_mₑ": 2.4, "effective_density_of_valence_states_at_300_K_per_cm3": 9.2e+19, "valence_top_at": "Γ", "distance_to_the_next_valence_band_eV": 0.1}, "structure": {"cell": {"a": 16.785, "b": 3.868, "c": 8.095, "beta": 104.28}, "sites": [["Li", "4i", -0.0011, 0, 0.7], ["Ca", "4i", 0.3692, 0, 0.9359], ["Y", "4i", 0.3339, 0, 0.4063], ["S", "2a", 0, 0, 0], ["S", "2d", 0, 0.5, 0.5], ["S", "4i", 0.1664, 0, 0.352], ["S", "4i", 0.1766, 0, 0.8291]], "relaxed_in": "r²SCAN", "starting_structure": "a calculated one from the Open Quantum Materials Database"}, "ground_state": {"method": "r²SCAN", "program": "dft", "energy_above_hull_meV_per_atom": 40, "magnetic_order": "none"}, "run_times": {"this_property": ["r²SCAN single point with band energies, 2 runs (12 atoms, 36 k-points): 10 s (bands at 64 k-points) and 10 s (bands at 1 k-point) on 4 vCPUs.", "r²SCAN single point with band energies, 4 runs (12 atoms, 36 k-points): from 10 s (bands at 279 k-points) to 14 s (bands at 320 k-points) on 16 vCPUs (Intel Xeon), summing to 47 s.", "BoltzTraP2, band interpolation and Boltzmann transport (12 atoms, 5 bands, 574 irreducible k-points): 6 s on 4 vCPUs (AMD EPYC).", "Together these used 14 vCPU-minutes."]}}